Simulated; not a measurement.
{"formula": "Zr5Rh6Zn", "space_group": "Immm", "property": "Bader charges", "method": {"name": "r²SCAN, with Bader's analysis of the density", "program": "our DFT code", "known_error": "In our tests on over 100 crystals, our DFT code's and VASP's mean charges of an element differed by 0.01 e in the median, and by about 0.3 e at most, in perchlorates, where our DFT code's match a calculation with all the electrons."}, "notes": ["Sites are numbered by element in the order of the structure's list, and are given only where an element's atoms differ by 0.05 e or more.", "A Bader charge is not an oxidation state: in a salt it's usually smaller, and in an alloy it also counts how the atoms share the space.", "Our own script averages the atoms' charges, and gives any maximum of the density on a bond between two like atoms of a non-metal or metalloid to those atoms.", "Electrons between the atoms, as in an electride, count as an atom's unless the density has a maximum there."], "structure": {"cell": {"a": 4.646, "b": 6.274, "c": 13.981}, "sites": [["Zr", "2a", 0, 0, 0], ["Zr", "4i", 0, 0, 0.3437], ["Zr", "4j", 0.5, 0, 0.1694], ["Rh", "4h", 0, 0.2574, 0.5], ["Rh", "8l", 0, 0.2477, 0.1662], ["Zn", "2d", 0.5, 0, 0.5]], "relaxed_in": "r²SCAN", "starting_structure": "a calculated one from the Alexandria database"}, "values": {"mean_charges_e": {"Zr": 1.62, "Rh": -1.38, "Zn": 0.19}, "charges_of_unlike_sites_e": {"Zr1": 1.67, "Zr2": 1.61, "Zr3": 1.61, "Rh1": -1.31, "Rh2": -1.42}, "mean_basin_volumes_Å3": {"Zr": 13.1, "Rh": 20.8, "Zn": 13.6}}, "ground_state": {"method": "r²SCAN", "program": "our DFT code", "energy_above_hull_meV_per_atom": 76, "magnetic_order": "none"}, "run_times": {"this_property": ["Our DFT code, r²SCAN single point with Bader charges (12 atoms, 480 k-points): 8 s on 16 vCPUs (AMD EPYC)."]}}